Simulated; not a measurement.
{"film": "amorphous In–Ga–Zn oxide (In:Ga:Zn = 5:1:3)", "defect": "an oxygen vacancy", "method": "Plane-wave PAW DFT in VASP 6.6.1, with the potentials In_d, Ga_d_GW, Zn, O and H, at 450 eV, in a periodic amorphous cell of about 72 metal atoms, made self-consistent at the one k-point (¼, ¼, ¼). Each run begins with a rough one in PBEsol, which in a charged cell gives a BRMIX warning, as it starts from neutral atoms. Every run is a single point at a structure that r²SCAN relaxed in our DFT code, in a cell that a learned potential had quenched. A defect's structure is a minimum from a search about one site. It needn't be the lowest there, nor its charge the stable one. The cell has one defect for about 100 O, and a uniform background cancels any charge. Its O are matched to the perfect film's by the least movement, which also names any vacant site, and a distance from the defect is from the nearest of that site and its H. The O K edge is the absorption of X-rays by one O's 1s electron, in the dipole approximation, as the mean of three polarisations. The cell is made self-consistent, without spin, with a whole 1s electron or half of one taken from that O and from the cell, in the meta-GGA r²SCAN or LAK. With that density held, the empty levels are found at four special k-points. A line's energy is its level, plus the cost in total energy of the whole hole in the same functional, plus one constant for each method, which puts crystalline ZnO's highest peak at 537.6 eV, the median of seven published spectra, which span 1.1 eV. Lines are Gaussians, 1 eV wide at half height, and there are no vibrations or excitations of a second electron. Everything is for 528 to 548 eV. The edge is where the cross-section first reaches 0.25 Mb, the mean energy is weighted by it, and a peak is a maximum that stands out by 3% of the highest. An initial-state shift is the depth of r²SCAN's 1s level with no hole, less the mean in the perfect cell. For that, the levels of the half of the atoms that lie furthest from the defect are aligned with the perfect cell's. The O is the hydroxyl's, or at a vacancy the one within 4 Å whose level the vacancy changes most, up or down. It's compared with the O at the same site of the perfect film. A film's spectrum would be the mean over all its O. The initial-state shifts aren't corrected for the charged defect's periodic images or background. In, Ga and Zn count as bonded to O within 2.65, 2.35 and 2.5 Å, and to H within 2.45, 2.2 and 2.25, and H to O within 1.3.", "film's_making": "The film is modelled by 6 cubic, periodic and stoichiometric cells of 168 atoms, with no surface and no hydrogen of their own. A learned potential cooled each from a melt, at 10 K/ps from 1,900 to 700 K, at no pressure. 2 more of this film's cells were dropped for beginning to crystallise. r²SCAN relaxed the cells to zero pressure, though a cube keeps a shear stress of about 1 GPa, and aged them: it put a vacancy (neutral, and +2) or a proton at each O, or a hydride beside each metal atom, relaxed, undid that and relaxed again, and kept any form that was over 0.04 eV lower with no O–O or metal–metal bond. A wider search can still find lower ones. A sputtered or ALD film isn't made so, and its structure may differ.", "known_errors": "At three sites in r²SCAN with a whole hole, a 3×3×3 mesh in place of the four k-points changed the cross-section by 1% on average, and moved the edge and peaks by at most 0.1 eV, though a faint peak can come or go. No larger cell was tried, and no second code has repeated a spectrum.", "lab_check": "Six measured peaks of crystalline β-Ga₂O₃, In₂O₃ and Mg(OH)₂ were compared with our nearest ones. On the scale that we had fixed beforehand, from the highest peaks of ZnO and MgO, r²SCAN's with a whole hole were 1.0 eV off on average, or 30% of the peaks' spacing, which misses our bar of 15%. That matched different peaks of MgO, so after seeing the spectra we set the scale here on ZnO alone. On it the miss is 0.5 eV (15%) with a whole hole in either functional, which is no fresh test. Half a hole does as well on the oxides, but gives no separate first peak in the hydroxide. The heights weren't checked, and we found no measured spectrum of a film like these or of a defect.", "series": "O K edges: oxygen vacancies in amorphous In–Ga–Zn oxide (In:Ga:Zn = 5:1:3)", "cell": {"name": "cell 3, site 105", "atoms_with_no_defect": "In40 Ga8 Zn24 O96", "side_Å": 12.96, "film's_density_g/cm³": 6.31}, "charge": "+2", "metals_about_the_vacant_site_in_the_perfect_film": "GaZn2", "atoms_within_4_Å_of_the_defect_or_described_below,_by_their_numbers_in_this_cell,_xyz_in_Å": "the vacant site: 0.00 0.00 0.00; Zn 54: -2.01 -1.27 -0.09; O 146: 1.78 0.35 1.74; Ga 41: 0.45 1.66 1.88; Zn 66: 0.76 1.12 -2.29; O 151: 1.46 -2.00 -1.11; O 125: -2.53 0.13 -1.28; O 161: -1.17 2.46 1.09; O 74: -0.49 2.48 -1.55; Zn 50: -2.17 1.97 -0.60; O 103: -0.74 0.67 3.05; O 79: 0.01 -0.19 -3.31; O 115: -1.46 -2.83 -0.93; O 87: 2.17 2.06 -1.58; Zn 49: -1.66 -1.00 2.80; O 134: -0.71 -2.68 2.05; Zn 70: 3.03 -1.64 -0.13; In 9: 0.32 -3.45 -0.13; O 129: 1.57 2.98 0.85; O 148: -3.06 -1.42 1.48; In 23: 3.27 1.62 0.89; O 109: 3.77 0.15 -0.42; Ga 40: 1.17 3.53 -0.98; In 19: 1.54 -1.75 -3.22", "about_this_form": ["The film doesn't go back once this defect is undone, so its changes include a lasting rearrangement."], "O": "atom 103", "is": "the most changed O within 4 Å", "neighbours_(and_how_many_O_each_metal_has)": "Zn at 1.92 Å (4 O), Ga at 1.94 Å (5 O), In at 2.19 Å (5 O), In at 2.35 Å (6 O)", "from_the_defect_Å": 3.21, "in_the_perfect_film": "Ga at 1.90 Å (5 O), Zn at 2.00 Å (4 O), In at 2.22 Å (5 O), In at 2.30 Å (5 O)", "moved_from_there_Å": 0.14, "initial-state_shift_in_r²SCAN_eV": 0.25, "of_which_the_change_from_the_perfect_film_eV": -0.54, "absorption_in_the_perfect_film": {"cross-section_in_Mb_at_every_0.5_eV_from_528_eV": {"r²SCAN, whole hole": "0.00 0.00 0.00 0.00 0.00 0.00 0.01 0.03 0.10 0.25 0.53 0.89 1.20 1.30 1.22 1.10 0.92 0.76 0.72 0.68 0.74 0.81 0.70 0.54 0.48 0.46 0.45 0.42 0.38 0.31 0.28 0.27 0.27 0.29 0.28 0.26 0.25 0.26 0.29 0.33 0.36", "r²SCAN, half a hole": "0.00 0.00 0.00 0.00 0.00 0.01 0.03 0.07 0.15 0.28 0.48 0.76 1.09 1.21 1.15 1.17 1.14 1.06 0.93 0.90 1.02 1.04 0.89 0.74 0.67 0.65 0.60 0.56 0.47 0.38 0.34 0.33 0.35 0.35 0.32 0.29 0.28 0.31 0.34 0.37 0.40", "LAK, whole hole": "0.00 0.00 0.00 0.00 0.00 0.00 0.01 0.03 0.11 0.27 0.56 0.92 1.21 1.29 1.18 1.04 0.87 0.74 0.69 0.63 0.69 0.76 0.68 0.55 0.46 0.44 0.43 0.41 0.38 0.32 0.27 0.26 0.26 0.28 0.28 0.26 0.25 0.26 0.29 0.33 0.35"}, "peaks_in_eV_(and_Mb)": {"r²SCAN, whole hole": "534.4 (1.30), 538.4 (0.81)", "r²SCAN, half a hole": "534.4 (1.21), 538.3 (1.06)", "LAK, whole hole": "534.4 (1.29), 538.5 (0.76)"}, "edge_eV": {"r²SCAN, whole hole": 532.5, "r²SCAN, half a hole": 532.4, "LAK, whole hole": 532.46}, "mean_energy_eV": {"r²SCAN, whole hole": 538.19, "r²SCAN, half a hole": 538.45, "LAK, whole hole": 538.17}}, "absorption_with_the_defect": {"cross-section_in_Mb_at_every_0.5_eV_from_528_eV": {"r²SCAN, whole hole": "0.00 0.00 0.00 0.00 0.00 0.01 0.04 0.12 0.25 0.45 0.67 0.84 0.97 0.97 0.82 0.73 0.73 0.76 0.70 0.71 0.75 0.74 0.73 0.74 0.71 0.66 0.58 0.51 0.43 0.37 0.35 0.36 0.34 0.32 0.30 0.28 0.29 0.32 0.34 0.33 0.36", "r²SCAN, half a hole": "0.00 0.00 0.00 0.00 0.01 0.04 0.10 0.18 0.31 0.45 0.60 0.78 0.96 0.93 0.86 0.83 0.86 0.84 0.83 0.89 0.86 0.82 0.87 0.90 0.91 0.88 0.82 0.70 0.56 0.48 0.48 0.46 0.40 0.37 0.35 0.34 0.36 0.38 0.36 0.37 0.41", "LAK, whole hole": "0.00 0.00 0.00 0.00 0.00 0.02 0.06 0.14 0.29 0.47 0.66 0.81 0.96 0.96 0.82 0.74 0.71 0.71 0.67 0.68 0.72 0.71 0.70 0.71 0.67 0.61 0.55 0.50 0.43 0.37 0.34 0.35 0.34 0.32 0.30 0.28 0.29 0.32 0.34 0.33 0.35"}, "peaks_in_eV_(and_Mb)": {"r²SCAN, whole hole": "534.2 (1.00), 536.4 (0.76), 538.1 (0.76)", "r²SCAN, half a hole": "534.1 (0.98), 536.1 (0.87), 537.6 (0.89), 540.0 (0.91)", "LAK, whole hole": "534.2 (0.99), 538.1 (0.72)"}, "edge_eV": {"r²SCAN, whole hole": 531.99, "r²SCAN, half a hole": 531.79, "LAK, whole hole": 531.88}, "mean_energy_eV": {"r²SCAN, whole hole": 538.54, "r²SCAN, half a hole": 538.78, "LAK, whole hole": 538.51}}, "change_from_the_perfect_film_eV": {"edge": {"r²SCAN, whole hole": -0.51, "r²SCAN, half a hole": -0.61, "LAK, whole hole": -0.58}, "mean energy": {"r²SCAN, whole hole": 0.35, "r²SCAN, half a hole": 0.33, "LAK, whole hole": 0.34}}, "run_times": ["r²SCAN ground state, with core levels and field gradients, in VASP, 2 runs (167 to 168 atoms): 543 to 599 s each on 16 vCPUs (AMD EPYC, Intel Xeon).", "r²SCAN single point with a core hole, and its absorption at that density, in VASP, 2 runs (167 to 168 atoms): 2,410 to 2,534 s each on 16 vCPUs (AMD EPYC).", "r²SCAN single point with half a core hole, and its absorption at that density, in VASP, 2 runs (167 to 168 atoms): 1,994 to 2,171 s each on 16 vCPUs (Intel Xeon).", "LAK single point with a core hole, and its absorption at that density, in VASP, 2 runs (167 to 168 atoms): 2,377 to 3,242 s each on 16 vCPUs (AMD EPYC, Intel Xeon).", "LAK ground state, with core levels and field gradients, in VASP, 2 runs (167 to 168 atoms): 601 to 984 s each on 16 vCPUs (AMD EPYC)."]}